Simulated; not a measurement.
{"material": "A free film of polar orthorhombic (Pca2₁) HfO2 with (101) faces, 8 layers of cations thick, at its crystal's own lattice, with 2 × (F⁻ added on the polarisation's positive face and O replaced by F on its negative one) in the cell", "series": ["A free film of polar orthorhombic (Pca2₁) HfO2 with (101) faces, 8 layers of cations thick, at its crystal's own lattice. What changes is what cancels the polarisation's bound charge.", "A free film of polar orthorhombic (Pca2₁) HfO2 with (101) faces, 8 layers of cations thick, at its crystal's own lattice, with n × (F⁻ added on the polarisation's positive face and O replaced by F on its negative one) in the cell. What changes is the number n.", "A free film of a compound in the phase polar orthorhombic (Pca2₁) with (101) faces, 8 layers of cations thick, at its crystal's own lattice, with 2 × (F⁻ added on the polarisation's positive face and O replaced by F on its negative one) in the cell. What changes is the compound."], "method": "Plane-wave PAW DFT in VASP 6.6.1, with static nuclei and a 600 eV cutoff, on a neutral periodic film of Hf16O30F4 with 14 Å of vacuum and a dipole correction. It was cut from the crystal's r²SCAN+rVV10 structure (indexed on a cell of 5.225, 5.015 and 5.038 Å at 90.0°, 90.0° and 90.0°), with a face of 5.015 × 7.258 Å at 90.0°. Energies are on a 2×1 k-mesh that is shifted off Γ. Levels are on a 2×2 one with Γ, which can miss a band's edge, and so are HSE06's energies, as differences from r²SCAN+rVV10's. One-shot HSE06 is HSE06's energy and levels on r²SCAN+rVV10's orbitals, without self-consistency. There is no vibrational energy, substrate or electrode. The learned potential PET-MAD, with an electrostatic term of ours, relaxed 858 arrangements of a face on 1 cut of the crystal, with the inside held, and then 58 whole films. It also relaxed 10 starts made from the forms that like films take at another thickness or strain, in a smaller cell or in a like compound. With steps from PET-MAD, r²SCAN+rVV10 relaxed 8 structures, and this is the lowest that keeps the phase. The others ended -0.10, -0.10, +0.42, +0.47, +0.61, +0.63 and +0.65 eV from it. No larger cell was searched, and no other phase unless this film or a like one fell into it. Every atom was free, with no symmetry. The other functionals' values are single points on that structure and on its crystal's. By our own marks, a film keeps its phase if at most a twentieth of its middle layers' bonds break, as few are new, and as vectors they lie within 0.35 Å of the crystal's on average. A bond that moves by over 1.2 Å counts as broken.", "known_errors": ["We have no measured energy for this sort of ending.", "The crystals' ionisation energies in HSE06, one-shot or self-consistent, against 9 from photoemission on oxides and GaN: 7% off on average (our mark is 10%), and 3 are too large in size; the changes between them are 71% off (mark 50%), and 24 of 27 go the right way. This missed our marks.", "A search with twice the effort, from another seed, found a lower form, by over 0.02 J/m², in 3 of 34 films with an ending or moved ions that keep their phase. The largest gain was 0.09 J/m², or 8% of their mean surface energy.", "The records give the forms so found, but a film with no such start may have missed as much.", "In PBEsol, Quantum ESPRESSO's energies for each area differ from VASP's by 1.1% on average, in 82 of our bare films.", "On average over the 348 of our bare HfO2 films that had both, one-shot HSE06 differs from self-consistent HSE06 by 0.3% in the energy for each area, +0.05 eV (+0.6%) in the ionisation energy and +0.13 eV (+2.5%) in the gap.", "Another code, our DFT code, with its own PAW files, puts the polar, antipolar and tetragonal crystals' r²SCAN+rVV10 energies over the monoclinic's within 2.1 meV per cation of VASP's, and within 3.5%."], "doubts": ["Some of these results are doubtful; see the notes after them."], "thickness_at_the_crystal's_density_nm": 1.45, "r²SCAN+rVV10_phase": "Of the 81 bonds that its middle has as cut, it has broken 4, and it has made 3 new. As vectors they lie 0.34 Å from the crystal's. The coordination there is 6.8. So it keeps its phase. It is only metastable, as another film that was found lies 0.10 eV a cell (6 meV per cation) lower in r²SCAN+rVV10, at the same lattice. Of the 81 bonds that that one's middle has as cut, it has broken 5, and it has made 4 new. As vectors they lie 0.38 Å from the crystal's. The coordination there is 6.8. So it has left its phase, as it was cut. Of the compound's crystals that we calculated, each turned and strained to fit, the nearest to its middle is monoclinic (P2₁/c), with the atoms a root-mean-square 0.32 Å off, and the next is polar orthorhombic (Pca2₁), at 0.39 Å. That is no close fit.", "energies": {"about": "The film's energy over that of its crystal and the gases, for the area of its two faces, so it's their mean. The cell takes up 4 HF and gives off 2 H2O, as free molecules at 0 K.", "excess_energy_J_per_m2": {"r²SCAN+rVV10": 0.927, "r²SCAN": 0.722, "PBEsol": 0.701, "LDA": 0.819, "one-shot HSE06": 0.699, "HSE06": 0.697, "spread_as_percent_of_the_main_value": 25}, "the_compound's_usual_phase": "monoclinic (P2₁/c)", "the_film's_energy_over_that_phase's_crystal_and_the_gases_meV_per_cation": {"r²SCAN+rVV10": 308.0, "r²SCAN": 266.8, "PBEsol": 258.9, "LDA": 281.1, "one-shot HSE06": 270.5, "HSE06": 270.3}, "its_own_crystal's_part_of_that_meV_per_cation": {"r²SCAN+rVV10": 44.8, "r²SCAN": 61.7, "PBEsol": 60.0, "LDA": 48.6, "one-shot HSE06": 71.9, "HSE06": 72.4}, "energy_of_the_change_from_the_bare_film_eV": {"for": "each pair of charges", "r²SCAN+rVV10": -3.277, "r²SCAN": -3.125, "PBEsol": -2.883, "LDA": -3.151, "one-shot HSE06": -2.798, "HSE06": -2.786, "methods_agree_on_the_sign": "yes"}}, "r²SCAN+rVV10_stress": {"about": "The film's stress beyond its crystal's, as the mean of its two faces. It's positive where a face would shrink, and x is along the cell's first axis.", "excess_stress_N_per_m": {"xx": 1.13, "yy": 3.54, "xy": -2.55}}, "r²SCAN+rVV10_polarisation": {"the_crystal's_bound_charge_by_formal_charges": "0.91 e on each face of the cell (40 μC/cm²), positive on the bottom", "opposite_charge_of_the_moved_ions_e": 2}, "levels_eV": {"the_top's_vacuum_over_the_bottom's": {"r²SCAN+rVV10": -2.07, "r²SCAN": -2.08, "PBEsol": -1.94, "LDA": -1.91, "HSE06": -2.18}, "about_the_edges": "Against the vacuum beside each face. The film's own edges are its last filled and first empty levels, wherever in the film they lie. The crystal's edges are those of the bulk, placed by the mean potential at the middle layers' cations, so they leave out surface states and confinement.", "the_film's_own_edges": {"r²SCAN+rVV10": {"top": {"ionisation_energy": 5.78, "electron_affinity": 1.61}, "bottom": {"ionisation_energy": 7.85, "electron_affinity": 3.68}, "gap": 4.18}, "one-shot HSE06": {"top": {"ionisation_energy": 6.49, "electron_affinity": 1.35}, "bottom": {"ionisation_energy": 8.56, "electron_affinity": 3.42}, "gap": 5.14}, "HSE06": {"top": {"ionisation_energy": 6.37, "electron_affinity": 1.43}, "bottom": {"ionisation_energy": 8.54, "electron_affinity": 3.61}, "gap": 4.94}}, "the_crystal's_edges": {"r²SCAN+rVV10": {"top": {"ionisation_energy": 5.77, "electron_affinity": 0.86}, "bottom": {"ionisation_energy": 7.84, "electron_affinity": 2.92}, "gap": 4.91}, "one-shot HSE06": {"top": {"ionisation_energy": 6.52, "electron_affinity": 0.37}, "bottom": {"ionisation_energy": 8.59, "electron_affinity": 2.43}, "gap": 6.15}, "HSE06": {"top": {"ionisation_energy": 6.4, "electron_affinity": 0.34}, "bottom": {"ionisation_energy": 8.58, "electron_affinity": 2.52}, "gap": 6.06}}, "change_in_the_crystal's_ionisation_energy_from_the_bare_film_as_the_faces'_mean": {"r²SCAN+rVV10": 0.02, "one-shot HSE06": 0.02, "HSE06": 0.0, "methods_agree_on_the_sign": "too close to tell"}}, "r²SCAN+rVV10_structure": {"about": "Coordinations are Hoppe's effective ones, with their weighted bond lengths. An anion's charge is Bader's, with its hydrogens'. A face's anions are those down to 1.2 Å under its outer layer of cations.", "space_group_within_0.05_A": "P1", "its_cut_leaves_two_like_faces": false, "the_crystal": {"coordination": 6.8, "bond_A": 2.131, "bader_charge_e": 2.66, "anions": ["4 O on 3 cations at 2.10 Å, -1.32 e", "4 O on 4 cations at 2.17 Å, -1.34 e"]}, "layers_of_cations_from_the_top": {"coordination": [5.1, 6.4, 6.9, 6.7, 6.8, 7.0, 6.6, 4.9], "bond_A": [2.051, 2.116, 2.154, 2.132, 2.139, 2.161, 2.129, 2.016], "bader_charge_e": [2.62, 2.66, 2.66, 2.66, 2.66, 2.66, 2.66, 2.62]}, "spacings_between_them_A": [1.655, 1.916, 1.663, 1.901, 1.673, 1.926, 1.615], "their_changes_from_the_crystal's_percent": [-8.7, 5.6, -8.3, 4.9, -7.7, 6.2, -10.9], "each_face's_anions_and_any_foreign_ones_inside": {"top": ["2 F on 2 cations at 2.19 Å, -0.78 e", "3 O on 3 cations at 2.14 Å, -1.30 e"], "bottom": ["1 F on 1 cation at 1.91 Å, -0.70 e", "1 F on 2 cations at 2.18 Å, -0.77 e", "3 O on 3 cations at 2.12 Å, -1.31 e"]}, "cell_A": [[5.015, 0.0, 0.0], [0.0, 7.258, 0.0], [0.0, 0.0, 29.6]], "fractional_positions": {"F": "0.9295 0.9507 0.7639; 0.1145 0.6021 0.7311; 0.8942 0.1649 0.2981; 0.1738 0.5509 0.2361", "O": "0.6201 0.4669 0.7363; 0.5085 0.9791 0.7280; 0.1175 0.2232 0.7056; 0.9471 0.8538 0.6719; 0.4768 0.7181 0.6719; 0.5764 0.2348 0.6673; 0.9374 0.4915 0.6453; 0.1217 0.1426 0.6164; 0.5664 0.9779 0.6108; 0.4673 0.4910 0.6087; 0.1150 0.7641 0.5842; 0.9065 0.4417 0.5563; 0.4549 0.2585 0.5480; 0.5681 0.7560 0.5456; 0.9027 0.0792 0.5397; 0.0964 0.6857 0.4928; 0.4330 0.0152 0.4880; 0.5388 0.5103 0.4852; 0.0943 0.3125 0.4694; 0.8820 0.0023 0.4495; 0.5391 0.2822 0.4236; 0.4325 0.7920 0.4233; 0.8752 0.6223 0.4159; 0.0758 0.2639 0.3799; 0.4258 0.5390 0.3653; 0.5345 0.0462 0.3637; 0.0416 0.9106 0.3631; 0.8734 0.5559 0.3245; 0.4173 0.2959 0.3022; 0.4196 0.8011 0.3013", "Hf": "0.7513 0.2083 0.7273; 0.7521 0.7427 0.7232; 0.2935 0.4586 0.6725; 0.3005 0.9927 0.6662; 0.7541 0.7123 0.6095; 0.7627 0.2546 0.5998; 0.2792 0.9953 0.5538; 0.2791 0.5306 0.5431; 0.7241 0.2401 0.4895; 0.7202 0.7739 0.4790; 0.2441 0.5189 0.4310; 0.2395 0.0625 0.4244; 0.6898 0.7710 0.3663; 0.6999 0.3160 0.3590; 0.2460 0.0457 0.3164; 0.2396 0.5468 0.2997"}}, "notes_on_the_results": {"doubts": ["By formal charges, the crystal's polarisation and any moved ions leave over 11 μC/cm² on each face. So its energy and stress include those of the field and the changed polarisation throughout it, and aren't its faces' own.", "The bare film that its change counts from is only metastable, 0.27 J/m² over one that has left the phase, in r²SCAN+rVV10.", "It seems to have split into two opposed polar domains, so no shift is given.", "No barrier towards the lower film was calculated, so this one may only rest on a shoulder on the way there."]}, "run_times": ["a crystal's r²SCAN+rVV10 relaxation in VASP, with steps from PET-MAD, 6 runs (12 atoms): 264 to 519 s each on 8 vCPUs (AMD EPYC).", "a search of the faces with the learned potential PET-MAD, 5 runs (48 to 50 atoms): 256 to 490 s each on 16 vCPUs (AMD EPYC, Intel Xeon).", "a film's r²SCAN+rVV10 relaxation in VASP, with steps from PET-MAD, 13 runs (48 to 50 atoms): 435 to 2,214 s each on 16 vCPUs (AMD EPYC, Intel Xeon).", "relaxations with the learned potential PET-MAD, 6 runs (48 to 50 atoms): 58 to 105 s each on 8 vCPUs (AMD EPYC, Intel Xeon).", "a film's single points in VASP, in r²SCAN+rVV10, r²SCAN, PBEsol and the LDA, with Bader's charges by critic2, 2 runs (48 to 50 atoms): 534 to 699 s each on 16 vCPUs (AMD EPYC, Intel Xeon).", "a film's one-shot HSE06 single point in VASP, after one in r²SCAN+rVV10, 2 runs (48 to 50 atoms): 461 to 760 s each on 16 vCPUs (AMD EPYC, Intel Xeon).", "a film's HSE06 single point in VASP, after one in r²SCAN+rVV10, 2 runs (48 to 50 atoms): 3,034 to 4,590 s each on 32 vCPUs (AMD EPYC, Intel Xeon).", "a crystal's single points in VASP, in r²SCAN+rVV10, r²SCAN, PBEsol and the LDA, with Bader's charges by critic2, 2 runs (12 atoms): 183 to 257 s each on 8 vCPUs (AMD EPYC).", "a crystal's one-shot HSE06 single point in VASP, after one in r²SCAN+rVV10, 3 runs (12 atoms): 124 to 227 s each on 8 vCPUs (AMD EPYC).", "a crystal's HSE06 single point in VASP, after one in r²SCAN+rVV10, 3 runs (12 atoms): 583 to 751 s each on 32 vCPUs (AMD EPYC).", "a crystal's r²SCAN+rVV10 relaxation in VASP, with steps from PET-MAD, 3 runs (12 to 24 atoms): 415 to 482 s each on 16 vCPUs (AMD EPYC).", "a crystal's single points in VASP, in r²SCAN+rVV10, r²SCAN, PBEsol and the LDA, with Bader's charges by critic2 (12 atoms): 176 s on 16 vCPUs (AMD EPYC).", "a molecule's r²SCAN+rVV10 relaxation in VASP, and its single points in the other functionals, 2 runs (2 to 3 atoms): 457 to 496 s each on 16 vCPUs (AMD EPYC)."]}